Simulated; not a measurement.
{"formula": "La3IrAg2", "space_group": "Cmmm", "property": "relaxed structure and formation energy", "method": {"name": "r²SCAN", "program": "dft", "known_error": "On alloys and other crystals with few anions or none in our tests, it missed measured formation enthalpies by 0.05 eV per atom and volumes by 1.5% on average. Its competing phases and elements may have used any of our builds. Put on one zero, their energies agreed within 0.13 meV per atom in nine of ten, but about one magnetic run in fifty ended in another state."}, "notes": ["A learned potential took the relaxation's first steps, and DFT finished it. No distortion of lower symmetry was looked for, except any that an order of spins or orbitals brings, so the crystal may be unstable against one.", "The values with spin–orbit coupling rest on a further run, with no atom moved. All the others leave it out.", "The hull is built from a list of measured and predicted phases of these elements, in the same method. Most of those were relaxed by a learned potential and then loosely by DFT, which in a few left the potential's cell as it was.", "In our tests the cohesive energies of 22 transition metals missed by 0.4 eV per atom on average, and a compound carries its elements' errors in proportion.", "The states at the Fermi level are averaged over about 0.1 eV.", "A label such as La1 counts that element's sites, in the structure's order.", "The formation energy is relative to double hcp La, fcc Ir and fcc Ag.", "Our list of phases has no other structure of this formula, so none was compared."], "structure": {"cell": {"a": 5.195, "b": 15.676, "c": 7.637}, "sites": [["La", "4k", 0, 0, 0.2387], ["La", "8n", 0, 0.3212, 0.2215], ["Ir", "4i", 0, 0.1475, 0], ["Ag", "2b", 0.5, 0, 0], ["Ag", "2c", 0.5, 0, 0.5], ["Ag", "4j", 0, 0.1661, 0.5]], "relaxed_in": "r²SCAN", "before_relaxation": {"source": "a calculated one from the Alexandria database", "space_group": "Cmmm", "cell": {"a": 5.23, "b": 15.647, "c": 7.679}, "sites": [["La", "4k", 0, 0, 0.2371], ["La", "8n", 0, 0.3212, 0.2225], ["Ir", "4i", 0, 0.1501, 0], ["Ag", "2b", 0.5, 0, 0], ["Ag", "2c", 0.5, 0, 0.5], ["Ag", "4j", 0, 0.1647, 0.5]]}}, "values": {"formation_energy_eV_per_atom": -0.443, "energy_above_hull_meV_per_atom": 56, "cohesive_energy_eV_per_atom": 4.55, "band_gap_eV": 0.0, "states_at_fermi_level_per_eV_per_atom": 0.83, "unenhanced_sommerfeld_coefficient_mJ_per_K2_per_mol_of_atoms": 1.97, "density_g_per_cm3": 8.81, "volume_Å3_per_atom": 25.91, "magnetic_order": "none", "formation_energy_with_spin_orbit_eV_per_atom": -0.436, "band_gap_with_spin_orbit_eV": 0.0, "states_at_fermi_level_with_spin_orbit_per_eV_per_atom": 0.82, "dimensions_of_bonding": 3, "is_polar": false, "nearest_neighbours_Å": {"La–Ir": 2.94, "La–Ag": 3.17}, "neighbours": {"La1": "2 Ir at 2.94 Å, 6 Ag (2 at 3.17 and 4 at 3.28 Å) and 6 La (1 at 3.65, 4 at 3.82 and 1 at 3.99 Å)", "La2": "3 Ir (2 at 3.14 and 1 at 3.21 Å), 5 Ag at 3.23 to 3.52 Å and 5 La (1 at 3.38, 2 at 3.42 and 2 at 3.82 Å)", "Ir": "8 La (2 at 2.94, 4 at 3.14 and 2 at 3.21 Å) and 2 Ag at 3.48 Å", "Ag1": "8 La (4 at 3.17 and 4 at 3.27 Å) and 4 Ir at 3.48 Å", "Ag2": "8 La (4 at 3.28 and 4 at 3.52 Å) and 4 Ag at 3.68 Å", "Ag3": "8 La (2 at 3.23, 2 at 3.28 and 4 at 3.36 Å) and 4 Ag (2 at 3.68 and 2 at 3.70 Å)"}, "lowest_mixture_of_other_formulas": [{"formula": "La4Ir2Ag", "space_group": "Pnma", "share_of_atoms": 0.518, "formation_energy_eV_per_atom": -0.65, "structure_is_by_analogy": true}, {"formula": "LaAg2", "space_group": "Imma", "share_of_atoms": 0.333, "formation_energy_eV_per_atom": -0.3, "structure_is_from": "the Materials Project"}, {"formula": "La5IrAg2", "space_group": "Pnma", "share_of_atoms": 0.148, "formation_energy_eV_per_atom": -0.418, "structure_is_by_analogy": true}], "energy_above_that_mixture_meV_per_atom": 56}, "notes_on_the_results": {"notes": ["No lower state came from starting with parallel or opposed spins."]}, "run_times": {"relaxation_and_ground_state": ["The learned potential PET-MAD, first guess at the structure, which DFT may not use (12 atoms): 10 s on 4 vCPUs (AMD EPYC).", "r²SCAN single point, 12 runs (12 atoms): from 12 s (120 k-points, light settings) to 41 s (120 k-points, spin-polarised, light settings) on 4 vCPUs (AMD EPYC), summing to 4.6 min.", "r²SCAN single point, 6 runs: from 13 s (12 atoms, 320 k-points) to 23 s (24 atoms, 60 k-points, spin-polarised, light settings) on 16 vCPUs (AMD EPYC), summing to 1.7 min.", "r²SCAN relaxation (12 atoms, 144 k-points, 5 steps): 14 s on 16 vCPUs (AMD EPYC).", "r²SCAN single point with band energies (12 atoms, 144 k-points, bands at 134 k-points): 15 s on 16 vCPUs (AMD EPYC).", "r²SCAN single point with density of states (12 atoms, 72 k-points, 576-point k-mesh for the density of states): 11 s on 16 vCPUs (AMD EPYC).", "r²SCAN+SOC single point with density of states (12 atoms, 72 k-points, 576-point k-mesh for the density of states): 49 s on 16 vCPUs (AMD EPYC).", "Together these used 71 vCPU-minutes."]}}